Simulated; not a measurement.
{"formula": "Li4Sc3SbS8", "space_group": "R-3m", "property": "spin–orbit splittings at the band edges", "method": {"name": "r²SCAN with spin–orbit coupling", "program": "dft", "known_error": "In our tests on 11 semiconductors with no atom heavier than tellurium, r²SCAN's split-off energies were typically 5% under the measured ones (in Carrier and Wei, arXiv:cond-mat/0403409), while its gaps are usually too narrow, and its spin splittings have had only one test against measurement (Sakano et al., arXiv:1205.3005)."}, "notes": ["The bands, and so the gap, were made self-consistent with spin–orbit coupling, with no atom moved.", "The crystal has an inversion, which with time reversal keeps every level twofold, so no band's spins are split.", "Coordinates of k are in the reciprocal axes of the conventional cell.", "The remaining notes are on the crystal's structure and ground state.", "The gap in r²SCAN is typically 20 to 30% too narrow, by our tests."], "values": {"r²SCAN_gap_without_the_coupling_eV": 1.27, "r²SCAN_gap_with_the_coupling_eV": 1.26, "valence_top_at": "zone-boundary point k = (0, 0.5, 1)", "conduction_bottom_at": "Γ", "valence_spin_splitting_meV": 0, "valence_spin_splitting_coefficient_α_eV_Å": 0, "conduction_spin_splitting_meV": 0, "conduction_spin_splitting_coefficient_α_eV_Å": 0}, "structure": {"cell": {"a": 7.509, "c": 18.273}, "sites": [["Li", "3a", 0, 0, 0], ["Li", "9e", 0.5, 0, 0], ["Sc", "9d", 0.5, 0, 0.5], ["Sb", "3b", 0, 0, 0.5], ["S", "6c", 0, 0, 0.2462], ["S", "18h", 0.1613, 0.8387, 0.0858]], "relaxed_in": "r²SCAN", "starting_structure": "a calculated one from the Alexandria database"}, "ground_state": {"method": "r²SCAN", "program": "dft", "energy_above_hull_meV_per_atom": 22, "magnetic_order": "none"}, "notes_on_the_results": {"notes": ["Without the coupling, the conduction edge at Γ has three levels within 203 meV. With it, the second pair of levels there lies 2.1 meV higher than the first, and the third 204 meV higher. The closest fit to one threefold level has a split-off energy of 3.1 meV. That doesn't count as a value, since unrelated levels can fit so small an energy by chance.", "Without the coupling, the valence edge isn't a threefold level that lies clear of the other bands, so it gets no split-off energy."]}, "run_times": {"this_property": ["r²SCAN+SOC single point with band energies (16 atoms, 3×3×3 k-mesh, with a search for the band edges over many further k-points): 11 s on 16 vCPUs (Intel Xeon)."]}}